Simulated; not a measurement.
{"material": "amorphous SiO₂/largely crystalline HfO₂ with an oxide layer of 50% Hg and 50% Lu", "family": "dipole layers between amorphous silica and largely crystalline hafnia", "design": {"dopant": "Lu", "codopant": "Hg", "share": 50}, "added_cations_1e14_per_cm2": {"Hg": 3.63, "Lu": 3.63}, "method": "Learned potentials made this structure. NEP89 quenched the two films, and PET-MAD relaxed them, and then, with every mass set to 25 u, melted the middle of the stack at 5000 K, held it at 3200 K for 4.5 ps, cooled it to 1400 K in 9 ps and then to 100 K, and relaxed it. r²SCAN at 500 eV (PAW, Γ point, dipole correction) then relaxed it for up to 12 steps, towards 0.12 eV/Å. Atoms tagged 0 stayed where the potentials put them, and those tagged 2 moved as one body. The undoped stacks' and crystalline oxides' values were calculated beforehand in the DFT code, with the same PAW files. A threshold shift is the vacuum step of a blank, which is the same stack with a layer of HfO₂, less this stack's.", "check_against_measurements": "This method missed its check: for six elements, differences between mean shifts were 0.32 V off, where 0.25 was allowed and predicting no change gives 0.44. That supports a large change's direction, and not its size. The other quantities are unchecked. No measured shift was compared for Hg. No measured shift was compared for Lu.", "limits": "There is no silicon channel, gate metal or fixed charge, and the layer was put at the interface by hand. The potentials have no explicit long-range electrostatics. PET-MAD's energies favour large dipoles more than r²SCAN's do, so it probably exaggerates differences between layers. The slab's free faces can set its gap. The melt's height is fixed by an assumed volume for each oxide, which the added thickness mostly repeats.", "note": "This is one small glass. Its step scatters from glass to glass by 0.6 to 1.2 V, depending on the layer, so only the mean of many is a prediction. A state's shares are as the DFT code divides it among the atoms, and another division would give other shares.", "zero_of_the_shifts": "The blank only adds HfO₂ to HfO₂, which should shift nothing, yet its vacuum step lies 0.26 ± 0.05 V from that of the stack with no layer, for an unknown cause. So the zero of these shifts is unsure by about that much, and those from the blank were mostly more negative than the measured ones.", "r2SCAN": {"vacuum_step_hafnia_less_silica_eV": 0.853, "slab_gap_eV": 0.779, "highest_filled_state_shares": {"Si": 0.0, "O": 0.96, "Hf": 0.04, "Lu": 0.0, "Hg": 0.0}, "lowest_empty_state_shares": {"Si": 0.02, "O": 0.5, "Hf": 0.02, "Lu": 0.0, "Hg": 0.46}, "threshold_shift_V": -2.333, "largest_force_left_eV_per_angstrom": 2.301, "dopants": {"Hg": {"effective_coordination_number": 2.47, "oxygen_bond_angstrom": 2.086, "share_of_its_oxygens_on_Si": 0.62, "share_of_its_oxygens_on_Hf": 0.38}, "Lu": {"effective_coordination_number": 5.41, "oxygen_bond_angstrom": 2.229, "share_of_its_oxygens_on_Si": 0.41, "share_of_its_oxygens_on_Hf": 0.65}}, "Si_O_Si_bridges": 41, "oxygens_on_one_Si": 14, "O_O_bonds": 0}, "structure_from_the_learned_potentials": {"cell_angstrom": [10.5, 10.5, 29.0], "elements": "Si O Si O O O O O O Si O O Si O O O Si O O O Si O O O Si O O O O O Si O Si Si Si Si Si Si O O O O O Si Si O O O Si O O Si O Si Si O O Si O Si O O O O Si O O O O O Si O O Hf O O O O O O O O Hf Hf O Hf O O Hf O O O O O O O O O Hf Hf Hf Hf Hf Hf Hf O Hf O O O O O Hf Hf Hf Hf O O O Hf O O O Hf O O O Hf O O O O O Hf Hf O O O O Hf O Hf O O O O O Lu O O O Hg O Hg Hg Lu Lu O O Hg Lu O", "tags": "001010011000010001111111000001010000111000110110110101100110010001101110211221221112112121212112221212111221111211212211222211222212122112121221111111111111111111", "positions_angstrom": [[4.132, 8.754, 5.846], [2.688, 8.373, 5.144], [1.598, 1.007, 14.973], [7.721, 10.191, 6.207], [6.484, 4.613, 13.692], [3.812, 10.216, 6.454], [1.936, 1.716, 5.964], [4.201, 3.17, 10.082], [8.292, 1.351, 12.166], [5.612, 3.394, 6.558], [0.353, 2.418, 8.054], [10.269, 0.332, 6.56], [8.254, 7.881, 8.382], [9.418, 2.744, 10.221], [8.756, 3.938, 7.816], [3.432, 5.638, 8.264], [9.342, 2.672, 8.648], [2.18, 1.685, 10.762], [6.106, 0.138, 12.696], [6.807, 2.799, 10.522], [7.424, 0.785, 13.452], [6.101, 5.247, 10.144], [2.269, 2.336, 15.616], [1.311, 6.237, 9.728], [0.407, 1.832, 6.516], [3.043, 1.366, 8.234], [9.001, 9.326, 8.364], [4.945, 4.82, 6.135], [0.233, 7.231, 5.466], [3.571, 6.51, 12.039], [9.237, 6.753, 5.904], [3.389, 7.898, 9.812], [8.638, 3.799, 6.19], [2.546, 6.866, 8.889], [3.883, 5.871, 6.709], [1.753, 7.31, 5.992], [4.116, 7.818, 11.287], [7.89, 5.121, 13.14], [4.578, 0.603, 10.382], [9.83, 2.774, 5.689], [2.514, 5.866, 5.814], [5.71, 3.415, 8.162], [2.34, 3.642, 12.588], [4.657, 0.198, 11.995], [7.04, 8.724, 5.988], [0.347, 7.219, 13.224], [3.94, 9.235, 12.068], [8.46, 1.379, 8.17], [5.712, 3.709, 9.752], [1.299, 1.3, 13.349], [4.424, 7.41, 6.734], [8.242, 6.523, 16.71], [5.634, 8.903, 5.184], [6.823, 6.59, 10.769], [2.373, 2.039, 12.388], [9.16, 6.843, 7.527], [8.917, 5.226, 5.476], [3.505, 1.692, 9.793], [5.71, 7.717, 10.982], [3.354, 1.25, 6.665], [6.888, 8.104, 7.51], [8.594, 7.751, 15.716], [7.098, 3.296, 5.893], [4.581, 2.198, 6.154], [8.854, 0.055, 7.32], [3.821, 1.366, 12.754], [8.331, 10.104, 14.142], [1.863, 7.658, 7.611], [7.648, 6.396, 12.142], [7.946, 7.239, 9.793], [8.224, 2.71, 11.327], [8.114, 7.74, 5.241], [8.94, 1.541, 23.802], [8.964, 0.053, 19.638], [3.995, 5.138, 18.114], [6.132, 1.538, 23.852], [8.941, 5.043, 23.799], [9.581, 5.611, 16.827], [1.202, 3.29, 22.04], [3.697, 8.539, 23.803], [8.042, 8.651, 20.229], [7.732, 5.009, 20.16], [6.462, 8.363, 18.836], [10.236, 10.288, 23.428], [7.509, 1.553, 19.973], [5.991, 1.019, 17.896], [3.692, 1.546, 23.798], [8.68, 3.139, 17.346], [7.569, 1.54, 22.329], [5.387, 9.991, 19.323], [3.733, 6.789, 21.843], [1.238, 5.046, 15.339], [8.947, 8.541, 23.802], [8.91, 5.327, 14.37], [1.614, 3.378, 17.898], [3.689, 5.043, 23.803], [6.13, 5.039, 23.853], [3.726, 3.296, 21.843], [8.514, 3.279, 19.307], [4.986, 6.79, 23.428], [0.058, 6.521, 15.082], [2.32, 5.041, 22.327], [1.198, 3.256, 19.758], [9.252, 6.426, 19.776], [3.414, 6.549, 19.549], [6.452, 3.29, 22.039], [10.238, 6.79, 23.424], [2.52, 10.185, 15.078], [4.594, 4.53, 15.56], [10.126, 4.561, 19.604], [5.311, 7.016, 19.584], [8.978, 3.289, 21.845], [4.774, 6.309, 16.639], [1.309, 8.478, 18.098], [7.568, 5.04, 22.328], [3.843, 9.23, 16.214], [8.98, 10.288, 21.844], [0.882, 5.04, 23.85], [3.991, 7.47, 15.218], [3.452, 0.041, 19.628], [0.881, 1.539, 23.856], [6.138, 8.541, 23.854], [6.455, 10.289, 22.036], [4.981, 3.29, 23.426], [7.78, 10.274, 17.923], [6.829, 5.758, 16.499], [6.456, 6.791, 22.042], [4.988, 10.288, 23.427], [1.205, 10.29, 22.04], [3.731, 10.287, 21.845], [2.606, 8.567, 20.113], [8.981, 6.791, 21.842], [10.313, 9.828, 18.381], [2.324, 8.541, 22.328], [2.318, 1.54, 22.329], [4.194, 1.636, 18.612], [2.198, 1.518, 20.279], [1.208, 6.792, 22.034], [3.1, 7.455, 17.682], [10.232, 3.289, 23.429], [0.5, 7.113, 19.259], [7.573, 8.54, 22.33], [0.888, 8.538, 23.851], [5.664, 8.159, 17.054], [2.325, 4.95, 20.261], [10.045, 1.894, 19.621], [0.576, 8.23, 16.264], [0.261, 3.452, 16.31], [5.176, 0.186, 16.354], [0.114, 0.94, 15.689], [8.126, 7.16, 18.234], [4.092, 5.368, 13.693], [2.714, 9.993, 17.84], [9.584, 8.774, 13.162], [1.737, 4.95, 11.186], [9.321, 9.787, 16.285], [3.679, 3.205, 17.094], [7.184, 1.876, 14.577], [8.578, 3.984, 12.203], [0.459, 9.6, 10.697], [6.937, 3.695, 15.63], [5.92, 2.863, 17.248]]}, "structure_after_r2SCAN": {"cell_angstrom": [10.5, 10.5, 29.0], "elements": "Si O Si O O O O O O Si O O Si O O O Si O O O Si O O O Si O O O O O Si O Si Si Si Si Si Si O O O O O Si Si O O O Si O O Si O Si Si O O Si O Si O O O O Si O O O O O Si O O Hf O O O O O O O O Hf Hf O Hf O O Hf O O O O O O O O O Hf Hf Hf Hf Hf Hf Hf O Hf O O O O O Hf Hf Hf Hf O O O Hf O O O Hf O O O Hf O O O O O Hf Hf O O O O Hf O Hf O O O O O Lu O O O Hg O Hg Hg Lu Lu O O Hg Lu O", "tags": "001010011000010001111111000001010000111000110110110101100110010001101110211221221112112121212112221212111221111211212211222211222212122112121221111111111111111111", "positions_angstrom": [[4.132, 8.754, 5.846], [2.688, 8.373, 5.144], [1.037, 0.723, 14.719], [7.721, 10.191, 6.207], [6.071, 4.428, 13.426], [3.812, 10.216, 6.454], [1.936, 1.716, 5.964], [4.12, 3.177, 10.066], [8.125, 1.318, 12.149], [5.612, 3.394, 6.558], [0.353, 2.418, 8.054], [10.269, 0.332, 6.56], [8.254, 7.881, 8.382], [9.331, 2.774, 10.226], [8.756, 3.938, 7.816], [3.432, 5.638, 8.264], [9.342, 2.672, 8.648], [1.992, 1.751, 10.647], [5.826, 0.317, 12.652], [6.716, 2.809, 10.533], [7.183, 0.822, 13.399], [6.012, 5.265, 10.066], [1.73, 2.019, 15.387], [1.356, 6.316, 9.886], [0.407, 1.832, 6.516], [3.043, 1.366, 8.234], [9.001, 9.326, 8.364], [4.945, 4.82, 6.135], [0.233, 7.231, 5.466], [3.353, 6.589, 11.913], [9.237, 6.753, 5.904], [3.432, 7.94, 9.728], [8.638, 3.799, 6.19], [2.546, 6.866, 8.889], [3.883, 5.871, 6.709], [1.753, 7.31, 5.992], [4.122, 7.834, 11.225], [7.544, 4.973, 13.115], [4.375, 0.608, 10.409], [9.83, 2.774, 5.689], [2.514, 5.866, 5.814], [5.71, 3.415, 8.162], [1.935, 3.506, 12.584], [4.389, 0.232, 12.006], [7.04, 8.724, 5.988], [-0.354, 6.903, 13.277], [3.832, 9.19, 12.057], [8.46, 1.379, 8.17], [5.638, 3.704, 9.74], [0.816, 1.11, 13.093], [4.424, 7.41, 6.734], [7.457, 6.553, 16.633], [5.634, 8.903, 5.184], [6.782, 6.542, 10.743], [1.955, 1.895, 12.298], [9.16, 6.843, 7.527], [8.917, 5.226, 5.476], [3.367, 1.715, 9.789], [5.704, 7.706, 10.998], [3.354, 1.25, 6.665], [6.888, 8.104, 7.51], [7.75, 7.756, 15.601], [7.098, 3.296, 5.893], [4.581, 2.198, 6.154], [8.854, 0.055, 7.32], [3.374, 1.229, 12.76], [7.777, 9.984, 14.092], [1.863, 7.658, 7.611], [7.487, 6.306, 12.149], [7.927, 7.218, 9.8], [8.136, 2.701, 11.33], [8.114, 7.74, 5.241], [8.113, 1.41, 23.642], [8.136, -0.07, 19.541], [3.133, 4.9, 17.949], [5.304, 1.408, 23.692], [8.114, 4.912, 23.639], [8.838, 5.751, 16.932], [0.374, 3.159, 21.88], [2.869, 8.408, 23.643], [7.156, 8.57, 20.105], [6.949, 4.875, 19.957], [5.61, 8.196, 18.739], [9.408, 10.157, 23.268], [6.671, 1.428, 19.747], [5.244, 0.885, 17.848], [2.864, 1.415, 23.638], [8.116, 3.006, 17.148], [6.741, 1.409, 22.169], [4.581, 9.825, 19.227], [2.905, 6.658, 21.683], [0.574, 4.688, 15.502], [8.12, 8.41, 23.642], [8.328, 5.143, 14.509], [0.973, 2.866, 17.793], [2.861, 4.912, 23.643], [5.303, 4.908, 23.693], [2.899, 3.166, 21.683], [7.729, 3.156, 19.113], [4.158, 6.659, 23.268], [-0.526, 6.188, 15.321], [1.492, 4.91, 22.167], [0.38, 3.09, 19.625], [8.493, 6.258, 19.61], [2.58, 6.354, 19.4], [5.624, 3.159, 21.879], [9.411, 6.659, 23.264], [1.87, 9.849, 14.752], [4.03, 4.419, 15.443], [9.348, 4.411, 19.411], [4.506, 6.693, 19.225], [8.15, 3.158, 21.685], [4.042, 6.153, 16.676], [0.59, 8.376, 18.059], [6.741, 4.909, 22.168], [3.145, 9.094, 16.115], [8.153, 10.158, 21.684], [0.054, 4.91, 23.69], [3.22, 7.229, 15.148], [2.665, -0.054, 19.496], [0.054, 1.408, 23.696], [5.31, 8.41, 23.694], [5.627, 10.158, 21.876], [4.153, 3.159, 23.266], [7.007, 10.124, 17.79], [6.129, 5.688, 16.383], [5.629, 6.66, 21.882], [4.161, 10.157, 23.267], [0.377, 10.16, 21.88], [2.904, 10.156, 21.685], [1.824, 8.456, 19.945], [8.153, 6.66, 21.682], [9.544, 9.708, 18.315], [1.496, 8.41, 22.168], [1.49, 1.41, 22.169], [3.495, 1.538, 18.521], [1.38, 1.357, 20.122], [0.38, 6.661, 21.874], [2.293, 7.284, 17.562], [9.404, 3.158, 23.269], [-0.259, 6.984, 19.146], [6.745, 8.409, 22.17], [0.06, 8.408, 23.691], [4.884, 8.065, 16.903], [1.478, 4.798, 20.086], [9.21, 1.745, 19.519], [-0.15, 8.078, 16.199], [-0.36, 2.921, 16.214], [4.395, 0.114, 16.243], [-0.441, 0.682, 15.453], [7.328, 7.178, 18.139], [3.807, 5.523, 13.667], [1.956, 9.893, 17.659], [8.746, 8.372, 13.447], [1.778, 4.518, 10.87], [8.623, 9.629, 16.285], [3.018, 2.993, 16.896], [7.073, 1.934, 14.511], [8.493, 3.946, 12.244], [1.367, 7.136, 12.22], [6.365, 3.652, 15.553], [5.338, 2.706, 17.115]]}, "run_times": ["melt and quench of 2 cells with the learned potential PET-MAD, 64 runs (162 atoms): 2,402 to 5,779 s each on 4 vCPUs (AMD EPYC, Intel Xeon).", "r²SCAN relaxation, 122 runs (162 atoms): 155 to 1,559 s each on 16 vCPUs (AMD EPYC, Intel Xeon).", "HSE06 single point, 3 runs (162 atoms): 502 to 911 s each on 16 vCPUs (AMD EPYC, Intel Xeon)."]}